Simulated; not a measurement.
{"compound": "FeMn2(CO)14", "formula": "C14FeMn2O14", "g_per_mol": 557.9, "ligands_with_charges_guessed_from_their_bond_lengths": {"CO": "[C-]#[O+], bound by 1 C"}, "crystal": "The start is a measured structure (Agron et al., 1967, doi:10.1107/S0365110X67004281; COD 1008061). As it's used here, it's in C2/m and is made of molecules, with 2 C14FeMn2O14 in a primitive cell.", "method": "Plane-wave PAW DFT in VASP 6.6.1, at 520 eV, without spin–orbit coupling. rev-vdW-DF2 relaxed the crystal, with its cell and in its starting symmetry unless a mode at Γ proved clearly unstable, and the free molecule. r²SCAN-D4, r²SCAN+rVV10 and, in all but the dearest crystals, PBE0-D4 are single points on those structures. The compound is taken to stay this crystal and to evaporate whole: melting, other crystal forms, the loss of a ligand and decomposition weren't calculated, so a value doesn't show that it can be sublimed. Each molecule is in a cube that keeps it over 9 Å from its images, with a dipole correction. The crystal's k-mesh is 2×2×2 for its energies, in a primitive cell of 9.2×9.2×11.5 Å. PBE0's exact exchange is cut off at 7 Å in both phases. No larger or smaller molecule was tried in the vapour. Every method shares rev-vdW-DF2's harmonic vibrations. The crystal has no thermal expansion or disorder, which overstates the entropy of sublimation and the pressure. The gas is ideal, with one conformer and any mirror image. Above its melting point the real pressure is the liquid's, which is lower. The vibrations come from finite differences, of 0.007 Å in the gas and 0.007 Å in the crystal, in a cell of 124 atoms at one k-point, with Phonopy and no dipole–dipole correction. Imaginary modes count as real, and none as under 8 cm⁻¹. By our own approximation, each group that can turn has a weak further spring, so that its entropy tends to a free rotor's and doesn't grow without limit.", "known_errors": ["In a check against measurements, rev-vdW-DF2 met our marks for enthalpies and temperatures, but missed our mark for changes between like compounds. They're mostly halides, carbonyls, cyclopentadienyls and β-diketonates, with no amide or alkoxide. Some vibrations, single points and gases' shapes were redone after its first scores.", "On 69 measured crystals the enthalpy's mean error was 13% in rev-vdW-DF2, 13% in r²SCAN-D4, 19% in r²SCAN+rVV10 and 11% in PBE0-D4, with biases of +8%, +3%, +17% and +3%. Part of that is the measurements', as two of one compound differ by 13% on average, in the 39 that have several. In rev-vdW-DF2 the change between 92 like pairs was off by 14 kJ/mol (81% of its mean size), with the right sign in 40 of the 53 changes of 10 kJ/mol or more.", "On 29, the kelvins at which a measured pressure is reached were off by 8%, 12%, 8% and 12%, in that order of methods, and the pressures by a mean 1.0, 1.6, 1.0 and 1.7 powers of ten. For the 16 metal-organics, hypothetical packings included, log10 of the calculated pressure over the measured one averaged +1.2, +1.9, +0.1 and +2.4, and 9 M(acac)3's entropies of sublimation were 12 to 20% too high, which r²SCAN+rVV10's high enthalpies offset.", "Hypothetical packings were off by 24% in 25 enthalpies and 15% in 6 temperatures, in rev-vdW-DF2. The worst temperature, ZrBr4's, was off by -44%.", "A second DFT program, our DFT code, repeated 44 early crystals' static energies on the same structures. It differed by a mean 1.5% in r²SCAN+rVV10, but was always lower in rev-vdW-DF2: by 4 to 7% for compounds with carbon, and by up to 18% for halides.", "In small crystals, 680 eV (six tested) or finer grids (five) moved the static energies by 0.6% at most. Another 3 Å on the least vacuum and the mesh's least repeat (eleven) moved them by up to 0.3%, or 2% in SbI3. A larger cell for the vibrations moved six crystals' entropies by up to 1.6%, and their lowest optical modes by up to 7%, but in 39 whose first cell had forces of over 0.04 eV/Å it moved the entropy by up to 6%, and in 17 of those a low mode by 10 to 58%. ", "For a random 30 early molecules of over 35 atoms, a longer search of the gas's shapes, from another seed, gained at most 0.6 kJ/mol (0.3% of the static energy). "], "spin": {"net_unpaired_electrons": "0", "about": "No other spin of the crystal's own molecule was calculated."}, "sublimation": [{"change": "FeMn2(CO)14, crystal → FeMn2(CO)14, gas", "static_energy_kJ_per_mol": {"rev-vdW-DF2": 106.2, "r²SCAN-D4": 110.5, "r²SCAN+rVV10": 122.7, "PBE0-D4": 114.8, "range": "16.5 kJ/mol, 15% of their mean size"}, "enthalpy_at_298_K_kJ_per_mol": {"rev-vdW-DF2": 101.4, "r²SCAN-D4": 105.7, "r²SCAN+rVV10": 118.0, "PBE0-D4": 110.0, "range": "16.6 kJ/mol, 15% of their mean size"}, "entropy_at_298_K_and_1_bar_J_per_mol_K": 232, "zero_point_change_kJ_per_mol": -3.8}], "vapour_pressure_over_the_crystal": {"°C": [25, 75, 125], "log10_Pa": {"r²SCAN-D4": [-1.4, 1.2, 3.2], "r²SCAN+rVV10": [-3.6, -0.6, 1.6], "PBE0-D4": [-2.2, 0.6, 2.6]}, "K_at_which_it_is_133_Pa_(1_Torr)": {"rev-vdW-DF2": 354, "r²SCAN-D4": 369, "r²SCAN+rVV10": 413, "PBE0-D4": 384, "range": "59 K, 16% of their mean size"}}, "parts_of_the_first_static_energy_kJ_per_mol": {"parting_the_rigid_molecules_in_rev-vdW-DF2": 110.8, "their_relaxing_in_the_gas_in_rev-vdW-DF2": -4.6, "the_D4_term_of_r²SCAN-D4": 75.6, "the_D4_term_of_PBE0-D4": 125.9}, "in_rev-vdW-DF2": {"mean_bonds_Å": {"measured": {"Mn–C": 1.845, "Fe–C": 1.794, "Fe–Mn": 2.813}, "relaxed_crystal": {"Mn–C": 1.831, "Fe–C": 1.795, "Fe–Mn": 2.807}, "gas": {"Mn–C": 1.832, "Fe–C": 1.795, "Fe–Mn": 2.821}}, "crystal": {"density_g_per_cm3": 1.943, "short_contacts_between_molecules_Å": {"O···C": 3.04, "O···O": 2.83, "C···C": 3.47, "Mn···O": 3.81}, "lowest_optical_modes_at_Γ_cm-1": "21 30 30 32 42 42 43 50 50 51 54 55", "space_group": "C2/m", "hall_symbol": "-C 2y", "cell_Å_and_degrees": [11.705, 14.315, 11.483, 90.0, 97.513, 90.0], "fractional_sites": "Fe 0.0000 0.0000 0.0000; Fe 0.5000 0.0000 0.5000; Mn 0.7765 0.0000 0.0675; Mn 0.5000 0.8051 0.5000; O 0.3594 0.3526 0.2439; O 0.5408 0.0000 0.1320; O 0.7228 0.8435 0.8948; O 0.0947 0.0000 0.2517; O 0.5000 0.7066 0.0000; O 0.5000 0.5988 0.5000; O 0.7472 0.8233 0.6047; O 0.5685 0.8099 0.2572; O 0.7145 0.0000 0.3903; O 0.6472 0.0000 0.7288; C 0.8288 0.9097 0.1753; C 0.6337 0.0000 0.1065; C 0.7444 0.9058 0.9582; C 0.0584 0.0000 0.1529; C 0.5000 0.6256 0.0000; C 0.5000 0.6797 0.5000; C 0.6515 0.8166 0.5640; C 0.5421 0.8097 0.3509; C 0.6296 0.0000 0.4324; C 0.5873 0.0000 0.6401"}, "gas": {"FeMn2(CO)14": {"search": "The learned potential OrbMol-v2 relaxed 40 shaken starts, with any groups turned, and no other isomer tried. DFT relaxed the shape that it has in the crystal's start, and the potential's lowest. They ended within 0.3 kJ/mol.", "ligand_atoms_at_bonding_distance": "Mn has 5 C (×2); Fe has 4 C", "dipole_D": 0.0, "symmetry_within_0.3_Å": {"symmetry_number": 8}, "lowest_modes_cm-1": "30 35 35 51 51 54 57 63 63 64 69 74", "structure_Å": "Fe 0.000 0.000 0.000; Mn -1.702 1.663 -1.515; Mn 1.702 -1.663 1.515; O -3.830 -0.396 -1.046; O -2.421 2.981 1.080; O -3.484 3.406 -3.102; O -0.762 0.130 -3.914; O 0.647 3.508 -1.788; O 3.830 0.396 1.046; O 2.421 -2.981 -1.080; O 3.484 -3.406 3.102; O 0.762 -0.130 3.914; O -0.647 -3.508 1.788; O -2.141 -0.367 2.002; O 2.141 0.367 -2.002; O 0.983 2.357 1.484; O -0.983 -2.357 -1.484; C -2.998 0.390 -1.218; C -2.133 2.462 0.086; C -2.784 2.721 -2.479; C -1.115 0.713 -2.978; C -0.251 2.785 -1.674; C 2.998 -0.390 1.218; C 2.133 -2.462 -0.086; C 2.784 -2.721 2.479; C 1.115 -0.713 2.978; C 0.251 -2.785 1.674; C -1.301 -0.223 1.216; C 1.301 0.223 -1.216; C 0.597 1.433 0.902; C -0.597 -1.433 -0.902"}}}, "run_times": ["r²SCAN single point on a molecule, to choose its spin, in VASP (31 atoms): 95 s on 16 vCPUs (AMD EPYC).", "rev-vdW-DF2 relaxation of a crystal and its cell in VASP (62 atoms): 2,640 s on 16 vCPUs (AMD EPYC).", "rev-vdW-DF2 force constants of a crystal by finite differences in VASP, 2 runs (124 atoms): 12,141 to 17,119 s each on 16 vCPUs (AMD EPYC, Intel Xeon).", "phonons and free energies from the force constants, in Phonopy (62 atoms): 4 s on 4 vCPUs (Intel Xeon).", "single points on a crystal, up to r²SCAN+rVV10, in VASP (62 atoms): 449 s on 16 vCPUs (Intel Xeon).", "single points on a crystal, up to PBE0, in VASP (62 atoms): 6,529 s on 32 vCPUs (AMD EPYC).", "rev-vdW-DF2 single point on a molecule in its crystal's shape, in VASP, 2 runs (31 atoms): 253 to 265 s each on 16 vCPUs (AMD EPYC, Intel Xeon).", "a search of a molecule's shapes, with the learned potential OrbMol-v2 (31 atoms): 87 s on 8 vCPUs (Intel Xeon).", "rev-vdW-DF2 relaxation of a molecule in VASP, 2 runs (31 atoms): 1,765 to 2,253 s each on 16 vCPUs (AMD EPYC).", "rev-vdW-DF2 force constants of a molecule by finite differences in VASP (31 atoms): 4,063 s on 16 vCPUs (AMD EPYC).", "single points on a molecule, up to r²SCAN+rVV10, in VASP (31 atoms): 780 s on 16 vCPUs (AMD EPYC).", "single points on a molecule, up to PBE0, in VASP (31 atoms): 608 s on 16 vCPUs (AMD EPYC)."]}